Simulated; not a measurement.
{"material": "amorphous Dy₀.₈Zn₀.₂O₁.₄ on InP", "family": "amorphous insulators on silicon, germanium and other cubic channels", "design": {"channel": "InP", "host": "Dy", "guest": "Zn", "share": 0.2, "nitrogen": 0}, "what": "one cell of amorphous Dy₀.₈Zn₀.₂O₁.₄", "formula": "Dy36Zn9O63", "method": "Quenched from the melt with the learned potential PET-MAD, which also gave the vibrations, and relaxed with its cell in r²SCAN (our DFT code). The gap with vibrations is from one snapshot, so its difference from the gap at rest is noisy. A gap is at Γ. It passes over one filled level for every 20 anions, and up to as many empty ones that are spread over fewer than ten atoms. The optical permittivity is from r²SCAN in VASP.", "check_against_measurements": {"summary": "This method failed its check, against internal photoemission from one group on 12 channels and photoemission from seven groups on silicon. Between channels, a change in the insulator's conduction edge over the channel's valence edge was 0.68 eV off (root mean square), where 0.5 was allowed and predicting no change gives 0.70. A change of insulator was 0.69 eV off for electrons, against 0.64, and 0.87 for holes, against 0.92. Without silica, both were about twice as far off as predicting no change. Against internal photoemission, the conduction edges of insulators other than silica lay 0.5 eV too low on silicon, on average, and 0.5 eV too high on germanium. Barriers for holes were 0.7 eV too high on average, and Al₂O₃'s and HfO₂'s on silicon 0.9 to 2.3 eV too high. Nine of the alloy channels weren't compared, SiGe among them. The channel's gap, which the barrier for electrons subtracts, is unchecked, as are the density, the permittivity and the bonds.", "properties": {}}, "known_limit": "Where our DFT code holds a lanthanide's 4f shell in the core, it uses pslibrary's PAW files with an added f projector. That projector was set by agreement with VASP, so a repeat in VASP isn't wholly independent.", "caveats": ["The learned potential treated Dy as Y. DFT has Dy with its 4f shell in the core, so the edges leave out any 4f levels.", "By our own rule, a cell is partly crystallised if its cations' strongest Bragg peak is over half a perfect crystal's. Glassy ones have 0.15 to 0.4 of it, and some lie between.", "The hybrid's gaps of these glasses can miss those of real films by about 2 eV either way. Silica's is 9.9 eV against a measured 8.9 (Afanas'ev and Stesmans, 2000)."], "quench_ps": 13.8, "partly_crystallised": false, "density_g_cm3": 7.467, "optical_permittivity_zz": 3.721, "gap_ev": {"r2scan": 3.337, "hse06": 4.364, "dielectric_dependent_pbe0": 5.264, "dielectric_dependent_pbe0_with_vibrations": 5.091}, "cations": {"Dy": {"anions_around": 6.0, "median_bond_angstrom": 2.287}, "Zn": {"anions_around": 3.556, "median_bond_angstrom": 1.942}}, "largest_force_left_ev_angstrom": 0.042, "structure_from_learned_potential": {"lattice_angstrom": [[11.863, 0.0, 0.0], [0.0, 11.863, 0.0], [0.0, 0.0, 11.863]], "sites_fractional": [["O", 0.0261, 0.8025, 0.0783], ["Dy", 0.7822, 0.5822, 0.2464], ["O", 0.9621, 0.6581, 0.2802], ["O", 0.6364, 0.6546, 0.3251], ["Dy", 0.5272, 0.0832, 0.3235], ["Dy", 0.5054, 0.3639, 0.2626], ["O", 0.1366, 0.5304, 0.4774], ["Zn", 0.3621, 0.2152, 0.0717], ["Dy", 0.1354, 0.9844, 0.0831], ["O", 0.8365, 0.7468, 0.522], ["O", 0.8262, 0.5159, 0.4267], ["Zn", 0.2703, 0.7673, 0.1407], ["Dy", 0.7965, 0.2976, 0.164], ["O", 0.8135, 0.6409, 0.073], ["O", 0.3268, 0.9797, 0.5759], ["O", 0.3919, 0.6681, 0.176], ["Dy", 0.211, 0.1459, 0.5626], ["Dy", 0.801, 0.0288, 0.2527], ["O", 0.7395, 0.5964, 0.6864], ["O", 0.5498, 0.2591, 0.4164], ["O", 0.8397, 0.2166, 0.327], ["O", 0.9132, 0.9726, 0.4212], ["O", 0.1222, 0.9688, 0.8954], ["O", 0.9869, 0.5754, 0.924], ["O", 0.9156, 0.4404, 0.1292], ["Dy", 0.266, 0.9033, 0.4043], ["Dy", 0.49, 0.1336, 0.7583], ["O", 0.4342, 0.9213, 0.322], ["O", 0.0445, 0.2169, 0.5343], ["O", 0.8316, 0.9165, 0.6858], ["O", 0.353, 0.7528, 0.4855], ["O", 0.6365, 0.1341, 0.8756], ["O", 0.2479, 0.7798, 0.7513], ["Dy", 0.4465, 0.3861, 0.5393], ["Dy", 0.1269, 0.7671, 0.9053], ["Dy", 0.8203, 0.1992, 0.9105], ["Zn", 0.6359, 0.6545, 0.8098], ["O", 0.1204, 0.2742, 0.287], ["O", 0.2821, 0.8674, 0.0084], ["O", 0.6848, 0.4132, 0.2574], ["Dy", 0.5387, 0.3663, 0.9385], ["O", 0.6129, 0.4608, 0.5373], ["Dy", 0.0078, 0.1464, 0.3701], ["Zn", 0.6195, 0.0661, 0.0295], ["O", 0.7871, 0.3016, 0.6004], ["O", 0.2088, 0.1566, 0.0996], ["O", 0.677, 0.0094, 0.3817], ["O", 0.9258, 0.2157, 0.0587], ["Dy", 0.0292, 0.6008, 0.1127], ["Dy", 0.9979, 0.8453, 0.2731], ["O", 0.1006, 0.7976, 0.4572], ["Dy", 0.2484, 0.9733, 0.7603], ["Dy", 0.9729, 0.6275, 0.4656], ["Dy", 0.4423, 0.8322, 0.9338], ["O", 0.2728, 0.3155, 0.5152], ["O", 0.8249, 0.8644, 0.1934], ["Dy", 0.2854, 0.3281, 0.8241], ["Dy", 0.9685, 0.9876, 0.7937], ["O", 0.1666, 0.4763, 0.1816], ["Dy", 0.6882, 0.946, 0.8172], ["O", 0.3821, 0.4818, 0.8906], ["O", 0.8493, 0.3775, 0.8152], ["Dy", 0.2131, 0.4221, 0.353], ["Dy", 0.3109, 0.5194, 0.0688], ["O", 0.0963, 0.9935, 0.6476], ["O", 0.5134, 0.3231, 0.7233], ["O", 0.1931, 0.0747, 0.3916], ["Dy", 0.7365, 0.9155, 0.5242], ["Dy", 0.4608, 0.8552, 0.6259], ["O", 0.7345, 0.7705, 0.856], ["O", 0.3242, 0.5235, 0.6421], ["Dy", 0.7327, 0.3406, 0.435], ["O", 0.1874, 0.871, 0.2339], ["O", 0.0311, 0.6549, 0.6467], ["O", 0.487, 0.7188, 0.7801], ["Dy", 0.6906, 0.4169, 0.7057], ["Dy", 0.8735, 0.7264, 0.7155], ["Zn", 0.3942, 0.5878, 0.7714], ["Dy", 0.6882, 0.63, 0.5062], ["Dy", 0.954, 0.2947, 0.6731], ["Dy", 0.8136, 0.4946, 0.9581], ["O", 0.1761, 0.3792, 0.9631], ["O", 0.1188, 0.3816, 0.7326], ["O", 0.4016, 0.1966, 0.2319], ["Zn", 0.2448, 0.1604, 0.2654], ["Dy", 0.8444, 0.816, 0.0142], ["O", 0.0024, 0.0294, 0.2146], ["O", 0.4293, 0.9566, 0.8042], ["Dy", 0.4773, 0.7387, 0.3347], ["O", 0.4123, 0.2231, 0.921], ["O", 0.5976, 0.9905, 0.6544], ["O", 0.3945, 0.4561, 0.3677], ["O", 0.6537, 0.1275, 0.171], ["Dy", 0.0792, 0.3082, 0.1061], ["Zn", 0.0165, 0.9183, 0.5321], ["O", 0.2962, 0.1626, 0.7306], ["O", 0.1937, 0.649, 0.0272], ["O", 0.948, 0.1656, 0.7889], ["Zn", 0.1873, 0.4335, 0.5982], ["O", 0.7111, 0.3338, 0.0063], ["O", 0.9606, 0.8081, 0.8533], ["Dy", 0.2079, 0.6856, 0.592], ["Zn", 0.0692, 0.4636, 0.8596], ["O", 0.5889, 0.917, 0.9877], ["O", 0.8275, 0.0023, 0.9274], ["O", 0.592, 0.7894, 0.5172], ["O", 0.6402, 0.5066, 0.8748], ["O", 0.44, 0.3842, 0.0941]]}, "structure_after_r2scan": {"lattice_angstrom": [[11.799, -0.144, 0.062], [-0.144, 11.718, -0.161], [0.062, -0.161, 11.981]], "sites_fractional": [["O", 0.0255, 0.8035, 0.0769], ["Dy", 0.7835, 0.5836, 0.2455], ["O", 0.9625, 0.6601, 0.28], ["O", 0.6361, 0.6512, 0.3264], ["Dy", 0.5284, 0.0821, 0.3209], ["Dy", 0.5068, 0.364, 0.2628], ["O", 0.1346, 0.5274, 0.4818], ["Zn", 0.364, 0.2152, 0.0708], ["Dy", 0.1362, 0.9825, 0.0833], ["O", 0.8383, 0.7506, 0.5214], ["O", 0.8252, 0.5175, 0.4239], ["Zn", 0.2728, 0.7685, 0.14], ["Dy", 0.7983, 0.2968, 0.1636], ["O", 0.8141, 0.6421, 0.0738], ["O", 0.3251, 0.9763, 0.5753], ["O", 0.389, 0.6663, 0.18], ["Dy", 0.2102, 0.1419, 0.5635], ["Dy", 0.8014, 0.0306, 0.2543], ["O", 0.736, 0.5979, 0.684], ["O", 0.5471, 0.2595, 0.4139], ["O", 0.8454, 0.2206, 0.3249], ["O", 0.915, 0.9731, 0.4195], ["O", 0.1215, 0.9684, 0.8972], ["O", 0.9917, 0.5768, 0.9258], ["O", 0.9153, 0.4433, 0.1293], ["Dy", 0.2657, 0.8993, 0.4035], ["Dy", 0.4905, 0.1327, 0.755], ["O", 0.4365, 0.9164, 0.3248], ["O", 0.045, 0.2127, 0.5388], ["O", 0.8281, 0.9171, 0.6887], ["O", 0.3511, 0.7493, 0.485], ["O", 0.6335, 0.1384, 0.876], ["O", 0.2482, 0.7779, 0.7543], ["Dy", 0.4462, 0.3848, 0.5381], ["Dy", 0.1228, 0.7632, 0.9058], ["Dy", 0.819, 0.2019, 0.9088], ["Zn", 0.6335, 0.6526, 0.8102], ["O", 0.1244, 0.2753, 0.289], ["O", 0.2801, 0.8691, 0.0101], ["O", 0.6866, 0.4121, 0.2582], ["Dy", 0.541, 0.3638, 0.9397], ["O", 0.6147, 0.459, 0.5374], ["Dy", 0.0096, 0.148, 0.3722], ["Zn", 0.6177, 0.0706, 0.029], ["O", 0.7904, 0.3063, 0.5955], ["O", 0.2097, 0.1584, 0.1017], ["O", 0.6787, 0.0165, 0.3857], ["O", 0.9265, 0.2176, 0.0538], ["Dy", 0.0312, 0.602, 0.1137], ["Dy", 0.9965, 0.849, 0.2736], ["O", 0.1012, 0.7953, 0.4555], ["Dy", 0.2455, 0.9728, 0.7595], ["Dy", 0.9744, 0.6297, 0.4636], ["Dy", 0.4356, 0.832, 0.9265], ["O", 0.2719, 0.3124, 0.5088], ["O", 0.8239, 0.8628, 0.1949], ["Dy", 0.2883, 0.3265, 0.8243], ["Dy", 0.9679, 0.988, 0.797], ["O", 0.1674, 0.478, 0.1837], ["Dy", 0.6845, 0.9453, 0.8186], ["O", 0.3862, 0.4824, 0.8921], ["O", 0.8453, 0.3762, 0.8139], ["Dy", 0.2168, 0.427, 0.3535], ["Dy", 0.3123, 0.5199, 0.0701], ["O", 0.0939, 0.9897, 0.6498], ["O", 0.5111, 0.3243, 0.7214], ["O", 0.1948, 0.0725, 0.3916], ["Dy", 0.7346, 0.92, 0.5256], ["Dy", 0.4584, 0.8537, 0.6248], ["O", 0.7324, 0.7717, 0.8596], ["O", 0.3256, 0.5242, 0.6392], ["Dy", 0.733, 0.3412, 0.4328], ["O", 0.1861, 0.8716, 0.2331], ["O", 0.0275, 0.6595, 0.6446], ["O", 0.4877, 0.7196, 0.7747], ["Dy", 0.6893, 0.4167, 0.7038], ["Dy", 0.8699, 0.73, 0.713], ["Zn", 0.3938, 0.5845, 0.7715], ["Dy", 0.6884, 0.6302, 0.5042], ["Dy", 0.9536, 0.2977, 0.6735], ["Dy", 0.8145, 0.4943, 0.9593], ["O", 0.1782, 0.376, 0.9657], ["O", 0.1234, 0.3812, 0.7355], ["O", 0.4056, 0.1937, 0.2284], ["Zn", 0.2471, 0.1599, 0.2668], ["Dy", 0.8435, 0.8162, 0.0146], ["O", 0.0026, 0.0326, 0.2143], ["O", 0.4269, 0.9562, 0.8008], ["Dy", 0.4758, 0.7324, 0.3376], ["O", 0.4099, 0.2208, 0.9186], ["O", 0.5979, 0.9921, 0.6551], ["O", 0.3994, 0.4608, 0.3704], ["O", 0.6564, 0.1257, 0.1728], ["Dy", 0.0821, 0.306, 0.1097], ["Zn", 0.0122, 0.9147, 0.5321], ["O", 0.2973, 0.1613, 0.7282], ["O", 0.1969, 0.6485, 0.0255], ["O", 0.9434, 0.1662, 0.7836], ["Zn", 0.1883, 0.4272, 0.5975], ["O", 0.711, 0.3353, 0.0099], ["O", 0.9572, 0.8075, 0.8552], ["Dy", 0.207, 0.6834, 0.5936], ["Zn", 0.0771, 0.4616, 0.8678], ["O", 0.5809, 0.9203, 0.9845], ["O", 0.8233, 0.0053, 0.9273], ["O", 0.5922, 0.7903, 0.5156], ["O", 0.6436, 0.506, 0.8762], ["O", 0.4417, 0.3846, 0.095]]}, "run_times": ["r²SCAN and HSE06 on the channel's crystal in our DFT code (8 atoms): 28 s on 16 vCPUs (AMD EPYC).", "melt, quench and vibrations of the glass with PET-MAD, 6 runs (108 atoms): 1,653 to 3,353 s each on 4 vCPUs (AMD EPYC).", "r²SCAN relaxation of the glass in our DFT code, 6 runs (108 atoms): 165 to 461 s each on 16 vCPUs (AMD EPYC, Intel Xeon).", "levels of the glass in our DFT code, once with HSE06 and twice with dielectric-dependent PBE0, 6 runs (108 atoms): 249 to 679 s each on 16 vCPUs (AMD EPYC, Intel Xeon).", "melt and quench of the insulator on the channel with PET-MAD, 10 runs (244 atoms): 631 to 1,243 s each on 16 vCPUs (AMD EPYC, Intel Xeon).", "r²SCAN relaxation of the stack in our DFT code, 10 runs (244 atoms): 230 to 444 s each on 16 vCPUs (AMD EPYC, Intel Xeon)."]}